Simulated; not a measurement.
{"formula": "HfTiNbRh", "space_group": "P4mm", "property": "relaxed structure and formation energy", "method": {"name": "r²SCAN", "program": "dft", "known_error": "On alloys and other crystals with few anions or none in our tests, it missed measured formation enthalpies by 0.05 eV per atom and volumes by 1.5% on average. Its competing phases and elements may have used any of our builds. Put on one zero, their energies agreed within 0.13 meV per atom in nine of ten, but about one magnetic run in fifty ended in another state."}, "notes": ["A learned potential took the relaxation's first steps, and DFT finished it. No distortion of lower symmetry was looked for, except any that an order of spins or orbitals brings, so the crystal may be unstable against one.", "The values with spin–orbit coupling rest on a further run, with no atom moved. All the others leave it out.", "The hull is built from a list of measured and predicted phases of these elements, in the same method. Most of those were relaxed by a learned potential and then loosely by DFT, which in a few left the potential's cell as it was.", "In our tests the cohesive energies of 22 transition metals missed by 0.4 eV per atom on average, and a compound carries its elements' errors in proportion.", "The states at the Fermi level are averaged over about 0.1 eV.", "Our list of phases has no other structure of this formula, so none was compared."], "caution": "Some of these results are doubtful; see the notes after them.", "values": {"formation_energy_eV_per_atom": -0.436, "energy_above_hull_meV_per_atom": 65, "cohesive_energy_eV_per_atom": 6.17, "band_gap_eV": 0.0, "states_at_fermi_level_per_eV_per_atom": 1.05, "unenhanced_sommerfeld_coefficient_mJ_per_K2_per_mol_of_atoms": 2.48, "density_g_per_cm3": 10.17, "volume_Å3_per_atom": 17.23, "magnetic_order": "none", "formation_energy_with_spin_orbit_eV_per_atom": -0.44, "band_gap_with_spin_orbit_eV": 0.0, "states_at_fermi_level_with_spin_orbit_per_eV_per_atom": 1.06, "dimensions_of_bonding": 3, "is_polar": true, "nearest_neighbours_Å": {"Ti–Rh": 2.73, "Hf–Rh": 2.8, "Ti–Nb": 2.82}, "neighbours": {"Hf": "4 Rh at 2.80 Å, 4 Nb at 2.93 Å, 2 Ti at 3.19 and 3.56 Å and 4 Hf at 3.19 Å", "Ti": "4 Rh at 2.73 Å, 4 Nb at 2.82 Å, 2 Hf at 3.19 and 3.56 Å and 4 Ti at 3.19 Å", "Nb": "4 Ti at 2.82 Å, 4 Hf at 2.93 Å, 4 Nb at 3.19 Å and 1 Rh at 3.23 Å", "Rh": "4 Ti at 2.73 Å, 4 Hf at 2.80 Å, 4 Rh at 3.19 Å and 1 Nb at 3.23 Å"}, "lowest_mixture_of_other_formulas": [{"formula": "Hf2Nb2Rh", "space_group": "I4/mmm", "share_of_atoms": 0.625, "formation_energy_eV_per_atom": -0.403, "structure_is_from": "Alexandria"}, {"formula": "Ti2Rh", "space_group": "I4/mmm", "share_of_atoms": 0.375, "formation_energy_eV_per_atom": -0.667, "structure_is_from": "the Materials Project"}], "energy_above_that_mixture_meV_per_atom": 65}, "structure": {"cell": {"a": 3.195, "c": 6.752}, "sites": [["Hf", "1a", 0, 0, 0], ["Ti", "1a", 0, 0, 0.4722], ["Nb", "1b", 0.5, 0.5, 0.723], ["Rh", "1b", 0.5, 0.5, 0.2448]], "relaxed_in": "r²SCAN", "before_relaxation": {"source": "a calculated one from the Alexandria database", "space_group": "P4mm", "cell": {"a": 3.217, "c": 6.747}, "sites": [["Hf", "1a", 0, 0, 0], ["Ti", "1a", 0, 0, 0.4745], ["Nb", "1b", 0.5, 0.5, 0.7235], ["Rh", "1b", 0.5, 0.5, 0.2446]]}}, "notes_on_the_results": {"notes": ["In a separate calculation of its elastic constants at 0 K, a strain lowered the structure's energy, so it came out mechanically unstable. These values are for it undistorted.", "The formation energy is relative to hcp Hf, ω-Ti (lower in r²SCAN than its usual form), bcc Nb and fcc Rh.", "No lower state came from starting with parallel or opposed spins."]}, "run_times": {"relaxation_and_ground_state": ["The learned potential PET-MAD, first guess at the structure, which DFT may not use (4 atoms): 11 s on 4 vCPUs (Intel Xeon).", "r²SCAN single point, 15 runs: from 6 s (4 atoms, 486 k-points, light settings) to 35 s (8 atoms, 256 k-points, spin-polarised, light settings) on 4 vCPUs (AMD EPYC), summing to 3.2 min.", "r²SCAN relaxation (4 atoms, 512 k-points, 6 steps): 19 s on 4 vCPUs (AMD EPYC).", "r²SCAN relaxation (4 atoms, 3,072 k-points, 6 steps): 19 s on 16 vCPUs (AMD EPYC).", "r²SCAN single point with band energies (4 atoms, 576 k-points, bands at 286 k-points): 16 s on 4 vCPUs (AMD EPYC).", "r²SCAN single point with density of states (4 atoms, 2,000 k-points): 23 s on 4 vCPUs (AMD EPYC).", "r²SCAN+SOC single point with density of states (4 atoms, 2,000 k-points): 13 s on 16 vCPUs (AMD EPYC).", "Together these used 26 vCPU-minutes."]}}